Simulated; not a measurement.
{"formula": "RhIn3", "space_group": "P4_2/mnm", "property": "surface energy and work function", "of": {"face": "(1 0 0)", "terminations": ["2 In, with RhIn2 at 1.08 Å beneath it as cut", "RhIn2, with RhIn2 at 1.36 Å beneath it as cut"]}, "method": {"name": "r²SCAN on a slab", "program": "dft", "known_error": "In our r²SCAN tests, work functions were 0.2 eV too low on average and up to 0.7 (37 faces of 16 crystals), and five elements' mean surface energies within 21% of measurement; compounds' are untested."}, "notes": ["The surface stress is rough: in our test on one face of a metal, it went from 0.8 to 1.9 N/m with the mesh and the thickness.", "The cut breaks 19.8 In–In (3.01 to 3.25 Å), 11.9 Rh–In (2.65 to 2.78 Å) and 2.0 Rh–Rh (3.10 Å) bonds per nm², for the two new faces together.", "The slab's two sides differ, so its energy and stress are their means, and any pair of numbers is in the order of the terminations.", "The slab is bare and stoichiometric. A learned potential (PET-OMat) chose its cut and starting positions, from which r²SCAN relaxed it, with its middle held. A reconstruction may have been missed, and no other thickness was tried."], "caution": "The crystal's structure or ground state is in some doubt; see the notes after the results.", "structure": {"cell": {"a": 7.027, "c": 7.19}, "sites": [["Rh", "4f", 0.1562, 0.1562, 0], ["In", "4c", 0, 0.5, 0], ["In", "8j", 0.3484, 0.3484, 0.258]], "relaxed_in": "r²SCAN", "starting_structure": "a calculated one from the Materials Project", "slab": {"atoms": 32, "thickness_A": 14.1, "surface_cell": {"a": 7.03, "b": 7.19, "gamma": 90.0}}}, "values": {"mean_surface_energy_J_per_m2": 0.97, "work_function_eV": [4.33, 3.94], "mean_tensile_surface_stress_averaged_over_directions_N_per_m": 1.2, "outer_atoms_move_out_from_slab_middle_A": [{"In": {"least": 0.16, "greatest": 0.44}}, {"In": -0.04, "Rh": -0.12}]}, "ground_state": {"method": "r²SCAN", "program": "dft", "energy_above_hull_meV_per_atom": 0, "magnetic_order": "none"}, "notes_on_the_results": {"notes": ["Another cut of this face gives 0.96 J/m².", "The remaining notes are on the crystal's structure and ground state.", "Learned potentials relaxed some other structures of this formula and put them higher, and DFT didn't calculate them, so one may still be lower."]}, "run_times": {"this_property": ["The learned potential PET-OMat, first guess at the structure, which DFT may not use (16 atoms): 9 s on 4 vCPUs (AMD EPYC).", "The learned potential PET-OMat, screening and relaxations of candidate slabs, 3 runs (at most 112 atoms): from 69 s (1 face) to 5.9 min (13 faces) on 16 vCPUs (AMD EPYC), summing to 8.7 min.", "r²SCAN relaxation in a fixed cell, 5 runs (cell with vacuum): from 2.8 min (32 atoms, 36 k-points, 5 steps) to 33 min (64 atoms, 18 k-points, 6 steps) on 16 vCPUs, summing to 1.8 h.", "r²SCAN single point, 9 runs: from 20 s (16 atoms, 640 k-points) to 7.0 min (64 atoms, 32 k-points, cell with vacuum) on 16 vCPUs, summing to 24 min.", "Together these used 38 vCPU-hours.", "These runs were for 5 cuts of its faces together."]}}